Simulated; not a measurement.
{"formula": "Gd3GaO6", "space_group": "Cmc2_1", "property": "phonon spectrum", "method": {"name": "harmonic phonons by finite displacements in r²SCAN", "program": "The DFT code for the forces and phonopy 4.13 for the interpolation, with our own scripts for the force constants and sums", "known_error": "In our tests of r²SCAN on magnetic insulators, mostly with a U, the highest optical frequency at Γ, without any longitudinal shift, was typically 1% from the measured one and at worst 35% (17 crystals), and the entropy, which lacks the spins' part, up to 22% too low (4)."}, "notes": ["The force constants are from frozen waves at 6 distinct wavevectors, on a superlattice that is at least 10 Å across.", "The LO–TO splitting is from Born charges and ε∞ found by perturbation theory with PBEsol, on the crystal as relaxed in PBEsol, so the longitudinal modes and the highest frequency are less sure than the rest.", "The optical frequencies at Γ are without the shift of the longitudinal modes.", "The sums over the modes are given whether or not the crystal survives to each temperature, and leave out anharmonicity, thermal expansion and the spins' part.", "An instability between the calculated wavevectors could be missed, as could a weak one to a uniform strain.", "The Debye temperature is that of a Debye spectrum with the same mean frequency, and can lie far from the usual one, which rests on the sound waves.", "The dispersion's lines are in the reciprocal axes of the conventional cell, and run from Γ up to the wave that doubles the primitive cell. A point with * is interpolated, which is least sure for the lowest branches, and can make a real mode imaginary. At ζ = 0 the longitudinal modes have their shift for that direction.", "Wavevectors q are in the reciprocal axes of the conventional cell. After ≡ comes the shortest equivalent one.", "The remaining notes are on the crystal's structure and ground state.", "The gap in r²SCAN is typically 20 to 30% too narrow, by our tests.", "r²SCAN can choose the wrong magnetic order, or give one to a crystal that really has none."], "caution": "The crystal's structure or ground state is in some doubt; see the notes after the results.", "structure": {"cell": {"a": 8.985, "b": 11.263, "c": 5.477}, "sites": [["Gd", "4a", 0, 0.1032, 0], ["Gd", "8b", 0.193, 0.3944, 0.0452], ["Ga", "4a", 0, 0.3074, 0.5777], ["O", "4a", 0, 0.2845, 0.2456], ["O", "4a", 0, 0.4595, 0.7143], ["O", "8b", 0.1562, 0.2375, 0.7508], ["O", "8b", 0.16, 0.0152, 0.2741]], "relaxed_in": "r²SCAN", "starting_structure": "a measured one from the Crystallography Open Database"}, "values": {"has_imaginary_modes": false, "highest_frequency_cm-1": 671, "optical_frequencies_at_gamma_cm-1": [71, 97, 106, 111, 111, 114, 123, 126, 131, 131, 139, 156, 157, 169, 169, 178, 182, 191, 212, 220, 231, 236, 236, 238, 280, 293, 299, 305, 321, 332, 337, 338, 338, 339, 343, 344, 355, 370, 387, 394, 402, 412, 413, 429, 479, 510, 543, 543, 560, 566, 567, 579, 596, 610, 629, 639, 664], "highest_longitudinal_frequency_at_gamma_cm-1": 665, "frequencies_at_zone_boundary_cm-1": {"q = (1/2, 1/2, 0)": [58, 65, 65, 71, 94, 104, 110, 119, 120, 124, 126, 127, 133, 134, 140, 162, 169, 174, 180, 183, 195, 204, 212, 215, 233, 248, 254, 287, 304, 308, 317, 321, 322, 331, 338, 339, 348, 350, 362, 364, 378, 387, 392, 408, 428, 429, 483, 484, 504, 539, 554, 564, 566, 582, 595, 612, 619, 625, 657, 658], "q = (1, 0, 0) ≡ (0, 1, 0)": [60, 68, 69, 86, 96, 98, 98, 107, 111, 123, 125, 132, 148, 150, 156, 159, 172, 176, 176, 184, 187, 190, 197, 206, 224, 236, 245, 281, 287, 307, 309, 310, 332, 333, 350, 353, 355, 359, 362, 374, 376, 378, 397, 399, 424, 432, 480, 488, 496, 543, 550, 573, 584, 594, 596, 598, 614, 616, 648, 671], "q = (0, 0, 1/2)": [64, 64, 76, 76, 88, 88, 100, 100, 114, 114, 125, 125, 141, 141, 163, 163, 179, 179, 187, 187, 193, 193, 224, 224, 238, 238, 278, 278, 280, 280, 304, 304, 330, 330, 350, 350, 351, 351, 383, 383, 403, 403, 422, 422, 426, 426, 497, 497, 504, 504, 540, 540, 562, 562, 579, 579, 647, 647, 658, 658], "q = (1, 0, 1/2)": [74, 74, 89, 89, 98, 98, 111, 111, 112, 112, 131, 131, 154, 154, 159, 159, 169, 169, 174, 174, 195, 195, 209, 209, 234, 234, 274, 274, 293, 293, 321, 321, 333, 333, 352, 352, 356, 356, 387, 387, 395, 395, 418, 418, 424, 424, 489, 489, 508, 508, 534, 534, 578, 578, 587, 587, 633, 633, 656, 656], "q = (1/2, 1/2, 1/2)": [75, 75, 88, 88, 97, 97, 107, 107, 116, 116, 121, 121, 144, 144, 163, 163, 178, 178, 179, 179, 192, 192, 215, 215, 245, 245, 275, 275, 297, 297, 318, 318, 335, 335, 344, 344, 356, 356, 373, 373, 393, 393, 416, 416, 433, 433, 496, 496, 504, 504, 538, 538, 562, 562, 592, 592, 638, 638, 655, 655]}, "dispersion_cm-1": {"(ζ, 0, 0)": {"ζ = 0": [0, 0, 0, 71, 98, 106, 111, 111, 114, 123, 126, 131, 131, 139, 157, 169, 169, 172, 178, 182, 191, 215, 220, 231, 236, 237, 238, 280, 293, 305, 316, 332, 337, 337, 338, 339, 341, 343, 355, 370, 387, 394, 396, 412, 413, 429, 478, 480, 510, 543, 543, 560, 566, 567, 596, 610, 629, 633, 639, 664], "ζ = 1/2*": [45, 46, 83, 91, 92, 94, 98, 111, 120, 123, 128, 130, 134, 142, 156, 160, 170, 172, 172, 180, 186, 207, 216, 217, 228, 245, 254, 286, 300, 313, 314, 321, 328, 329, 334, 348, 348, 353, 354, 376, 380, 384, 389, 399, 425, 438, 480, 485, 505, 545, 548, 561, 573, 577, 599, 609, 621, 622, 657, 659], "ζ = 1": [60, 68, 69, 86, 96, 98, 98, 107, 111, 123, 125, 132, 148, 150, 156, 159, 172, 176, 176, 184, 187, 190, 197, 206, 224, 236, 245, 281, 287, 307, 309, 310, 332, 333, 350, 353, 355, 359, 362, 374, 376, 378, 397, 399, 424, 432, 480, 488, 496, 543, 550, 573, 584, 594, 596, 598, 614, 616, 648, 671]}, "(0, ζ, 0)": {"ζ = 0": [0, 0, 0, 71, 97, 106, 111, 112, 114, 123, 126, 131, 131, 139, 156, 157, 169, 169, 181, 191, 195, 212, 220, 231, 236, 236, 238, 280, 293, 299, 321, 330, 335, 338, 339, 339, 343, 344, 355, 370, 387, 394, 402, 407, 412, 425, 478, 479, 511, 543, 543, 566, 567, 579, 596, 610, 614, 633, 639, 665], "ζ = 1/2*": [37, 40, 72, 80, 94, 101, 103, 111, 111, 121, 126, 128, 133, 144, 154, 161, 172, 174, 181, 184, 196, 200, 210, 217, 231, 236, 246, 280, 293, 300, 317, 317, 327, 336, 345, 347, 348, 352, 360, 370, 384, 384, 390, 409, 424, 429, 480, 483, 500, 541, 549, 569, 577, 583, 596, 607, 613, 627, 643, 668], "ζ = 1": [60, 68, 69, 86, 96, 98, 98, 107, 111, 123, 125, 132, 148, 150, 156, 159, 172, 176, 176, 184, 187, 190, 197, 206, 224, 236, 245, 281, 287, 307, 309, 310, 332, 333, 350, 353, 355, 359, 362, 374, 376, 378, 397, 399, 424, 432, 480, 488, 496, 543, 550, 573, 584, 594, 596, 598, 614, 616, 648, 671]}, "(0, 0, ζ)": {"ζ = 0": [0, 0, 0, 71, 97, 106, 111, 112, 114, 123, 126, 131, 131, 139, 156, 157, 169, 178, 182, 188, 191, 212, 221, 231, 236, 236, 238, 280, 299, 299, 305, 321, 332, 337, 339, 339, 343, 344, 355, 370, 375, 389, 402, 412, 413, 429, 479, 508, 510, 543, 545, 560, 567, 567, 579, 596, 629, 639, 661, 664], "ζ = 1/4*": [37, 41, 73, 90, 90, 99, 102, 102, 115, 115, 119, 126, 130, 140, 148, 164, 177, 179, 184, 198, 202, 202, 220, 222, 234, 238, 252, 280, 291, 298, 301, 322, 323, 339, 342, 344, 345, 350, 367, 380, 384, 405, 411, 413, 413, 429, 477, 505, 507, 531, 540, 557, 561, 564, 577, 589, 638, 642, 661, 661], "ζ = 1/2": [64, 64, 76, 76, 88, 88, 100, 100, 114, 114, 125, 125, 141, 141, 163, 163, 179, 179, 187, 187, 193, 193, 224, 224, 238, 238, 278, 278, 280, 280, 304, 304, 330, 330, 350, 350, 351, 351, 383, 383, 403, 403, 422, 422, 426, 426, 497, 497, 504, 504, 540, 540, 562, 562, 579, 579, 647, 647, 658, 658]}}, "density_of_states": {"bin_width_cm-1": 40, "percent_of_modes": [0, 4, 11, 9, 11, 6, 4, 6, 12, 7, 6, 0, 5, 4, 7, 3, 4]}, "mean_frequency_cm-1": 314, "mean_frequency_by_element_cm-1": {"Gd": 140, "Ga": 250, "O": 411}, "debye_temperature_of_the_mean_frequency_K": 601, "widest_gap_cm-1": 39, "branch_groups": [{"branches": 46, "range_cm-1": [0, 438], "kinetic_energy_percent": {"O": 50, "Gd": 39, "Ga": 11}}, {"branches": 14, "range_cm-1": [477, 671], "kinetic_energy_percent": {"O": 93}}], "zero_point_energy_meV_per_atom": 58.3, "vibrational_free_energy_meV_per_atom": {"50 K": 58, "100 K": 56, "200 K": 45, "298 K": 26, "600 K": -69, "1000 K": -252}, "vibrational_entropy_J_per_K_mol_atoms": {"50 K": 1.6, "100 K": 5.9, "200 K": 14.8, "298 K": 22.1, "600 K": 37.6, "1000 K": 49.8}, "isochoric_heat_capacity_J_per_K_mol_atoms": {"50 K": 3.7, "100 K": 9.1, "200 K": 16.5, "298 K": 20.1, "600 K": 23.5, "1000 K": 24.4}, "isochoric_specific_heat_at_298_K_J_per_g_K": 0.315, "mean_on_site_force_constant_N_per_m": {"Gd": 228, "Ga": 357, "O": 178}, "rms_displacement_along_one_axis_at_298_K_Å": {"Gd": 0.066, "Ga": 0.068, "O": 0.079}, "rms_displacement_along_one_axis_at_0_K_Å": {"Gd": 0.03, "Ga": 0.037, "O": 0.055}, "rms_displacement_by_axis_at_298_K_Å": {"Gd": {"a": 0.066, "b": 0.067, "c": 0.065}, "Ga": {"a": 0.075, "b": 0.068, "c": 0.059}, "O": {"a": 0.082, "b": 0.079, "c": 0.076}}}, "ground_state": {"method": "r²SCAN", "program": "dft", "energy_above_hull_meV_per_atom": 0, "magnetic_order": "antiferromagnetic", "kind_of_order_is_decided_in_this_method": false}, "notes_on_the_results": {"notes": ["The zone's boundary is listed only where a wave doubles the cell. The softest mode there has 84% of its kinetic energy on Gd. Gd moves furthest.", "The forces are those of its calculated antiferromagnetic order at 0 K.", "The remaining notes are on the crystal's structure and ground state.", "The magnetic order is undecided, since the lowest states are too close to rank with confidence."]}, "run_times": {"this_property": ["r²SCAN single point, 146 runs (spin-polarised): from 23 s (20 atoms, 64 k-points) to 2.6 min (40 atoms, 32 k-points) on 16 vCPUs, summing to 2.5 h.", "PBEsol single point (20 atoms, 48 k-points, spin-polarised): 34 s on 4 vCPUs (AMD EPYC).", "PBEsol single point (20 atoms, 180 k-points, spin-polarised): 33 s on 16 vCPUs (AMD EPYC).", "PBEsol relaxation (20 atoms, 48 k-points, spin-polarised, 6 steps): 19 s on 16 vCPUs (AMD EPYC).", "PBEsol single point with band energies, 2 runs (20 atoms, 180 k-points, spin-polarised): 32 s (bands at 10 k-points) and 56 s (bands at 77 k-points) on 16 vCPUs (AMD EPYC).", "PBEsol DFPT permittivity and Born charges with their ground state (20 atoms, 48 k-points, 96-point k-mesh for the field's response in a reduced basis, spin-polarised): 4.0 min on 16 vCPUs (AMD EPYC).", "phonopy, phonon spectrum and thermal properties from given force constants (20 atoms): 8 s on 4 vCPUs (Intel Xeon).", "phonopy, phonon density of states from given force constants (20 atoms): 3 s on 4 vCPUs (Intel Xeon).", "phonopy, phonon dispersion from given force constants (20 atoms): 2 s on 4 vCPUs (Intel Xeon).", "Together these used 41 vCPU-hours."]}}